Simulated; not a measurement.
{"formula": "MgZr9In2", "space_group": "P4/mmm", "property": "relaxed structure and formation energy", "method": {"name": "r²SCAN", "program": "dft", "known_error": "On alloys and other crystals with few anions or none in our tests, it missed measured formation enthalpies by 0.05 eV per atom and volumes by 1.5% on average. Its competing phases and elements may have used any of our builds. Put on one zero, their energies agreed within 0.13 meV per atom in nine of ten, but about one magnetic run in fifty ended in another state."}, "notes": ["A learned potential took the relaxation's first steps, and DFT finished it. No distortion of lower symmetry was looked for, except any that an order of spins or orbitals brings, so the crystal may be unstable against one.", "The hull is built from a list of measured and predicted phases of these elements, in the same method. Most of those were relaxed by a learned potential and then loosely by DFT, which in a few left the potential's cell as it was.", "In our tests the cohesive energies of 22 transition metals missed by 0.4 eV per atom on average, and a compound carries its elements' errors in proportion.", "The states at the Fermi level are averaged over about 0.1 eV.", "A label such as Zr1 counts that element's sites, in the structure's order.", "The formation energy is relative to hcp Mg, ω-Zr (lower in r²SCAN than its usual form) and tetragonal In.", "Our list of phases has no other structure of this formula, so none was compared."], "values": {"formation_energy_eV_per_atom": -0.186, "energy_above_hull_meV_per_atom": 17, "cohesive_energy_eV_per_atom": 5.0, "band_gap_eV": 0.0, "states_at_fermi_level_per_eV_per_atom": 0.92, "unenhanced_sommerfeld_coefficient_mJ_per_K2_per_mol_of_atoms": 2.17, "density_g_per_cm3": 6.66, "volume_Å3_per_atom": 22.34, "magnetic_order": "none", "dimensions_of_bonding": 3, "is_polar": false, "nearest_neighbours_Å": {"Zr–In": 3.15, "Zr–Zr": 3.15, "Mg–Zr": 3.16}, "neighbours": {"Mg": "12 Zr (4 at 3.16 and 8 at 3.17 Å) [cuboctahedron]", "Zr1": "4 Mg at 3.16 Å and 8 Zr at 3.17 Å [cuboctahedron]", "Zr2": "8 Zr (4 at 3.15 and 4 at 3.16 Å) and 4 In at 3.17 Å [cuboctahedron]", "Zr3": "8 Zr (4 at 3.15 and 4 at 3.16 Å) and 4 In at 3.16 Å [cuboctahedron]", "Zr4": "2 In at 3.15 Å, 8 Zr (6 at 3.16 and 2 at 3.17 Å) and 2 Mg at 3.17 Å [cuboctahedron]", "In": "12 Zr (4 at 3.15, 4 at 3.16 and 4 at 3.17 Å) [cuboctahedron]"}, "lowest_mixture_of_other_formulas": [{"formula": "Zr3In", "space_group": "Pm-3m", "share_of_atoms": 0.667, "formation_energy_eV_per_atom": -0.298, "structure_is_from": "the Materials Project"}, {"formula": "MgZr", "space_group": "P4/nmm", "share_of_atoms": 0.167, "formation_energy_eV_per_atom": -0.023, "structure_is_from": "OQMD"}, {"formula": "Zr", "share_of_atoms": 0.167}], "energy_above_that_mixture_meV_per_atom": 17}, "structure": {"cell": {"a": 4.472, "c": 13.409}, "sites": [["Mg", "1a", 0, 0, 0], ["Zr", "1c", 0.5, 0.5, 0], ["Zr", "2e", 0, 0.5, 0.5], ["Zr", "2h", 0.5, 0.5, 0.3344], ["Zr", "4i", 0, 0.5, 0.1674], ["In", "2g", 0, 0, 0.3329]], "relaxed_in": "r²SCAN", "before_relaxation": {"source": "a calculated one from the Alexandria database", "space_group": "P4/mmm", "cell": {"a": 4.479, "c": 13.427}, "sites": [["Mg", "1a", 0, 0, 0], ["Zr", "1c", 0.5, 0.5, 0], ["Zr", "2e", 0, 0.5, 0.5], ["Zr", "2h", 0.5, 0.5, 0.3342], ["Zr", "4i", 0, 0.5, 0.167], ["In", "2g", 0, 0, 0.3328]]}}, "notes_on_the_results": {"notes": ["The relaxed crystal is itself among the listed phases, one from Alexandria.", "No lower state came from starting with parallel or opposed spins."]}, "run_times": {"relaxation_and_ground_state": ["The learned potential PET-MAD, first guess at the structure, which DFT may not use (12 atoms): 9 s on 4 vCPUs (AMD EPYC).", "r²SCAN single point, 14 runs (12 atoms): from 11 s (128 k-points, light settings) to 53 s (128 k-points, spin-polarised, light settings) on 4 vCPUs, summing to 5.5 min.", "r²SCAN relaxation (12 atoms, 144 k-points, 5 steps): 12 s on 16 vCPUs (AMD EPYC).", "r²SCAN single point with band energies (12 atoms, 243 k-points, bands at 103 k-points): 11 s on 16 vCPUs (AMD EPYC).", "Together these used 29 vCPU-minutes."]}}